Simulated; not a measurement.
{"formula": "RbCuZrS3", "space_group": "Cmcm", "property": "relaxed structure and ground state", "method": {"name": "optB88-vdW", "program": "VASP 6.6.1", "in_general": "The crystal is relaxed with density functional theory in VASP, a plane-wave PAW code, using optB88-vdW, a nonlocal van der Waals functional, with spin. DFT starts from a learned potential's guess (PET-MAD or PET-OMat) where that lies near the starting structure, and from the starting structure too where the guess goes far. A few collinear magnetic orders are tried wherever a moment survives, and the relaxation keeps the starting symmetry unless such an order lowers it. All this is at 0 K, for perfectly ordered crystals, without zero-point energy, spin–orbit coupling or a Hubbard U. VASP gives the energies, forces and stresses, and our own optimiser moves the atoms and the cell, with the stress corrected for the finite cutoff."}, "structure": {"cell": {"a": 3.772, "b": 14.571, "c": 9.836}, "sites": [["Rb", "4c", 0, 0.2566, 0.25], ["Cu", "4c", 0, 0.536, 0.25], ["Zr", "4a", 0, 0, 0], ["S", "4c", 0, 0.9401, 0.25], ["S", "8f", 0, 0.3814, 0.5506]], "relaxed_in": "optB88-vdW", "starting_structure": "a calculated one from the Alexandria database", "before_relaxation": {"space_group": "Cmcm", "cell": {"a": 3.785, "b": 14.941, "c": 9.861}, "sites": [["Rb", "4c", 0, 0.2562, 0.25], ["Cu", "4c", 0, 0.5328, 0.25], ["Zr", "4a", 0, 0, 0], ["S", "4c", 0, 0.94, 0.25], ["S", "8f", 0, 0.385, 0.5535]]}}, "values": {"volume_Å3_per_atom": 22.52, "density_g_per_cm3": 4.13, "formation_energy_eV_per_atom": -1.413, "band_gap_eV": 0.66, "least_direct_gap_eV": 0.66, "magnetic_order": "none"}, "notes_on_the_results": {"notes": ["Relaxed RbCuZrS₃: space group Cmcm, 12 atoms in the primitive cell, 22.52 Å³ per atom, 4.13 g/cm³", "Neighbours: Rb has 8 S (2 at 3.27, 4 at 3.38 and 2 at 3.47 Å). Cu has 4 S (2 at 2.30 and 2 at 2.35 Å) and 4 Zr at 3.14 Å [CuS₄ tetrahedron, angles 107 to 117°]. Zr has 6 S at 2.61 Å and 4 Cu at 3.14 Å [ZrS₆ octahedron]. S1 has 2 Cu at 2.35 Å (107° apart), 2 Zr at 2.61 Å and 2 Rb at 3.27 Å. S2 has 1 Cu at 2.30 Å, 2 Zr at 2.61 Å and 3 Rb (2 at 3.38 and 1 at 3.47 Å). The shortest Rb–Cu distance is 3.73 Å, Rb–Rb 3.77 Å, Cu–Cu 3.77 Å and Zr–Zr 3.77 Å.", "Formation energy: −1.413 eV per atom, from bcc Rb (space group Im-3m), fcc Cu (space group Fm-3m), hcp Zr (space group P6_3/mmc) and orthorhombic S₈ (space group Fddd).", "Magnetism: no moments survive from a start with parallel spins.", "Band gap (optB88-vdW): 0.66 eV, direct, at Γ."]}, "run_times": {"this_calculation": ["The learned potential PET-MAD, first guess at the structure, which DFT may not use (12 atoms): 14 s on 4 vCPUs (Intel Xeon).", "VASP, optB88-vdW single point, 2 runs (12 atoms): 82 s (20 k-points, spin-polarised, light settings) and 1.8 min (80 k-points) on 16 vCPUs (AMD EPYC).", "The learned potential PET-OMat, finite-difference Hessian to precondition DFT's relaxation (12 atoms): 9 s on 4 vCPUs (AMD EPYC).", "VASP, optB88-vdW relaxation (12 atoms, 48 k-points, 4 steps): 4.5 min on 16 vCPUs (AMD EPYC).", "VASP, optB88-vdW single point with band energies (12 atoms, 80 k-points, bands at 122 k-points): 6.4 min on 16 vCPUs (AMD EPYC).", "Together these used 3.8 vCPU-hours."]}}